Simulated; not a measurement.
{"formula": "Ca3NiGa3Si2", "space_group": "P-62m", "property": "optical response and colour of a metal", "method": {"name": "r²SCAN", "program": "dft", "known_error": "In our tests on 21 metals, its reflectance near 633 nm missed the measured one by 4 percentage points in the median, but by 19 to 28 in copper, TiN and AuAl₂, and in an earlier test by 38 in VN."}, "notes": ["The spectrum is that of independent particles, without local fields or spin–orbit coupling. The free electrons' damping isn't calculated, but taken as 0.1 eV. The transitions between bands are smeared by 0.1 eV, and their lifetimes, which would smooth peaks and dips, are left out.", "A reflectance is a flat surface's at normal incidence, and the colour is that of its mirror reflection in daylight. They and ε are means over polarisations. The film is free-standing and has that mean ε, and the sunlight is AM1.5G. The sphere is far smaller than the wavelength, and a value for a range is a mean over photon energy. The dip is the lowest clear local minimum from 390 to 750 nm, and its place is only rough.", "The lowest plasmon is taken as the first energy at which ε₁ rises through zero with an ε₂ under 2, or under 5 if that zero is sharp. The strongest peak of energy loss can lie far higher. Over 8 eV ε₁ often grazes zero, so the plasmon can be many eV wide, and another zero could have counted. Its energy hasn't been tested against measurement."], "values": {"unscreened_plasma_energy_of_free_electrons_eV": 3.42, "least_unscreened_plasma_energy_over_polarisations_eV": 2.83, "polarisation_of_plasmon_and_onset": "across c", "lowest_plasmon_eV": 13.78, "interband_onset_eV": null, "reflectance_percent": {"450 nm": 50, "550 nm": 60, "633 nm": 57, "650 nm": 56}, "permittivity_at_633_nm": {"ε1": 5.2, "ε2": 31}, "dip_in_reflectance": {"wavelength_nm": 720, "reflectance_percent": 51}, "interband_ε2": {"0.5 eV": 10, "0.75 eV": 17, "1 eV": 23, "1.25 eV": 33, "1.5 eV": 26, "2 eV": 30, "3 eV": 16, "5 eV": 5.9}, "colour_CIELAB": {"L*": 81, "a*": -3, "b*": 7, "C*": 8}, "sunlight_absorbed_by_an_opaque_piece_percent": 45, "daylight_through_a_10_nm_film_percent": 19, "width_of_hyperbolic_range_eV": 0.0, "absorption_of_a_small_sphere_in_water_um2_per_um3": {"400 to 700 nm": 15, "700 to 1350 nm": 4.4}, "mean_interband_ε2_from_800_to_2500_nm": 24}, "structure": {"cell": {"a": 6.829, "c": 4.283}, "sites": [["Ca", "3f", 0.414, 0, 0], ["Ni", "1a", 0, 0, 0], ["Ga", "3g", 0.7661, 0, 0.5], ["Si", "2d", "1/3", "2/3", 0.5]], "relaxed_in": "r²SCAN", "starting_structure": "a guess, made by putting other elements into a known structure and scaling its cell"}, "ground_state": {"method": "r²SCAN", "program": "dft", "energy_above_hull_meV_per_atom": 138, "magnetic_order": "none"}, "notes_on_the_results": {"notes": ["The free electrons' plasma energy is 3.42 eV (3.7 across c and 2.8 along c). The plasmon is given for light polarised across c, where the crystal conducts best. That polarisation's ε₁ first rises through zero at 0.62 eV, but with an ε₂ of 12 that is too damped to count as a plasmon. The lowest zero that is sharp, or has little loss, is the plasmon at 13.78 eV.", "Up to 8 eV, the mean ε₂ of the transitions between bands has local peaks of 34 at 1.2 eV, 30 at 2.0 eV and 12 at 4.4 eV. For light polarised across c, the ε₂ of the transitions between bands is already over 1 at 0.3 eV, the lowest energy that is looked at, so no onset is given. A clear window, in which it stays under 1 just above the plasmon, is looked for only where the plasmon lies under 5 eV.", "At 633 nm, by axis, ε is 4.7 + 35i across c and 6.1 + 21i along c. Depending on the polarisation, it reflects 61% across c and 51% along c, a contrast of 10 points.", "The absorption of a small sphere of it in water has no strong, clear peak between 0.5 and 5 eV, but rises to 79 μm² per μm³ by 5 eV. The sphere's plasmon needs ε₁ near −3.5 and a small ε₂.", "From 2.92 eV to 4.51 eV, ε₁ is negative for one polarisation and positive for another, and that is the widest of several such stretches. But to count as hyperbolic it has to be larger in size than ε₂ in both, and no such range is 0.05 eV wide. Within that stretch it comes nearest at 3.72 eV, where ε is −7.9 + 11i across c and 3.8 + 5.5i along c."]}, "run_times": {"this_property": ["r²SCAN single point with independent-particle optics (9 atoms, 490 k-points, 119 bands, k·p interpolation between the k-points): 79 s on 4 vCPUs (AMD EPYC)."]}}